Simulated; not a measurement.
{"formula": "C12H16AgBF4N4O2", "space_group": "P-4", "property": "dielectric response", "method": {"name": "r²SCAN perturbation theory for the field, and r²SCAN+rVV10 finite displacements for the vibrations, at 0 K", "program": "dft", "known_error": "In our tests against measurements, in r²SCAN, electronic permittivities under 5, in transition metals' compounds, were typically 10% off (4 crystals), and static ones under 20 were 4% off (85, mostly measured at room temperature), but no tested crystal was molecular or hydrogen-bonded."}, "notes": ["Harmonic stretches of bonds to H lie several per cent above the real ones.", "Any group that turns in the real crystal, and would add to the static permittivity, is held here in one orientation.", "The indices and the reflectance, at normal incidence, hold well below the gap and above the vibrations, and the polarisability is by Clausius and Mossotti's relation. A single permittivity is a mean over directions, and the single index and the reflectance follow from the mean electronic permittivity. The principal indices are listed lowest first, and the birefringence is their spread.", "Tensors have x along a and y in the plane of a and b, and a Born tensor is that of the atom at its site's listed position, with a row for each direction of the field. An element's sites are numbered in the structure's order.", "The listed frequencies are harmonic, at Γ and transverse, with each degenerate set given once. Stability away from Γ wasn't calculated.", "The static permittivity is for a cell that keeps its shape, so it leaves out any part from a piezoelectric strain.", "The remaining notes are on the crystal's structure and ground state.", "r²SCAN+rVV10 puts Cu's and Ag's filled d levels too high, so such a compound's gap is typically 0.6 to 1.1 eV too narrow, and can close."], "structure": {"cell": {"a": 8.59, "c": 5.483}, "sites": [["Ag", "1a", 0, 0, 0], ["B", "1c", 0.5, 0.5, 0], ["C", "4h", 0.0979, 0.4077, 0.2218], ["C", "4h", 0.156, 0.2407, 0.5767], ["C", "4h", 0.2219, 0.3311, 0.3795], ["O", "2g", 0, 0.5, 0.3713], ["N", "4h", 0.1022, 0.1702, 0.7341], ["H", "4h", 0.0283, 0.3199, 0.1266], ["H", "4h", 0.1576, 0.4794, 0.0858], ["H", "4h", 0.2985, 0.4187, 0.4598], ["H", "4h", 0.2938, 0.2546, 0.2664], ["F", "4h", 0.3936, 0.4198, 0.8524]], "relaxed_in": "r²SCAN+rVV10", "starting_structure": "a measured one from the Crystallography Open Database"}, "values": {"static_permittivity": 3.85, "electronic_permittivity": 2.37, "ionic_permittivity": 1.48, "refractive_index": 1.54, "principal_refractive_indices": [1.52, 1.52, 1.578], "birefringence": 0.058, "reflectance_below_the_gap": 0.045, "electronic_polarisability_Å3_per_formula_unit": 30.3, "static_permittivity_tensor": [[4.08, 0, 0], [0, 4.08, 0], [0, 0, 3.38]], "electronic_permittivity_tensor": [[2.31, 0, 0], [0, 2.31, 0], [0, 0, 2.49]], "born_charges_e": [{"site": "Ag", "mean": 0.87, "tensor": [[0.78, 0, 0], [0, 0.78, 0], [0, 0, 1.05]]}, {"site": "B", "mean": 2.46, "tensor": [[2.54, -0.04, 0], [0.04, 2.54, 0], [0, 0, 2.31]]}, {"site": "C1", "mean": 0.7, "tensor": [[0.68, -0.3, -0.16], [-0.5, 0.87, 0.33], [0.11, 0.13, 0.55]]}, {"site": "C2", "mean": 0.35, "tensor": [[0.22, 0.08, -0.08], [0.16, 0.4, -0.19], [-0.14, -0.18, 0.44]]}, {"site": "C3", "mean": -0.04, "tensor": [[-0.05, 0, 0], [0.03, -0.03, 0.13], [0.03, 0.08, -0.04]]}, {"site": "O", "mean": -1.06, "tensor": [[-1.08, 0.52, 0], [0.72, -1.28, 0], [0, 0, -0.83]]}, {"site": "N", "mean": -0.51, "tensor": [[-0.4, -0.03, 0.03], [-0.09, -0.55, 0.13], [0.11, 0.1, -0.59]]}, {"site": "H1", "mean": -0.04, "tensor": [[-0.07, 0.01, -0.03], [-0.05, -0.06, -0.09], [-0.16, -0.06, 0.02]]}, {"site": "H2", "mean": -0.01, "tensor": [[0.08, -0.04, 0.06], [0.06, -0.07, 0.03], [-0.05, 0.15, -0.04]]}, {"site": "H3", "mean": 0.12, "tensor": [[0.16, -0.04, 0.01], [0, 0.12, 0.05], [0, 0, 0.09]]}, {"site": "H4", "mean": 0.09, "tensor": [[0.15, 0.06, 0.03], [0.06, 0.04, 0.02], [0.01, 0.02, 0.08]]}, {"site": "F", "mean": -0.96, "tensor": [[-1.05, -0.2, -0.29], [-0.23, -0.9, -0.27], [-0.22, -0.23, -0.94]]}], "infrared_active_frequencies_cm-1": [40, 54, 62, 73, 92, 99, 107, 114, 124, 125, 146, 186, 194, 227, 234, 266, 353, 389, 391, 398, 403, 518, 521, 605, 610, 800, 856, 878, 895, 1011, 1031, 1054, 1055, 1068, 1077, 1089, 1117, 1233, 1236, 1268, 1271, 1339, 1341, 1383, 1424, 1430, 1434, 1486, 1508, 2326, 2327, 3008, 3013, 3044, 3045, 3058, 3064, 3100, 3100], "permittivity_that_each_adds": [0.31, 0.08, 0.06, 0.19, 0.01, 0.03, 0.13, 0.12, 0.29, 0.06, 0.0, 0.0, 0.03, 0.01, 0.0, 0.0, 0.0, 0.0, 0.0, 0.01, 0.0, 0.0, 0.0, 0.0, 0.0, 0.0, 0.0, 0.0, 0.0, 0.0, 0.02, 0.01, 0.06, 0.0, 0.0, 0.0, 0.02, 0.0, 0.0, 0.0, 0.0, 0.0, 0.0, 0.0, 0.0, 0.0, 0.0, 0.0, 0.0, 0.0, 0.0, 0.0, 0.0, 0.0, 0.0, 0.0, 0.0, 0.0, 0.0], "other_optical_frequencies_cm-1": [73, 88, 102, 142, 172, 226, 259, 352, 388, 399, 609, 771, 802, 881, 1040, 1064, 1075, 1228, 1275, 1335, 1416, 1433, 1505, 2330, 3013, 3043, 3064, 3100], "highest_polar_longitudinal_frequency_cm-1": 3100}, "ground_state": {"method": "r²SCAN+rVV10", "program": "dft", "energy_above_hull_meV_per_atom": 293, "magnetic_order": "none"}, "notes_on_the_results": {"notes": ["Of the 1.48 that the ions add to the mean permittivity, 0.31 comes from the vibration at 40 cm⁻¹ (kinetic energy 39% Ag, 25% C and 20% F), 0.29 from that at 124 cm⁻¹ (42% C, 21% F, 18% N and 16% H) and 0.19 from that at 73 cm⁻¹ (28% F, 28% C, 19% N and 12% O). The polar vibrations' mean frequency, weighted by what each adds and taken over inverse squares, is 69 cm⁻¹.", "The lowest optical vibration's kinetic energy is 39% Ag, 25% C and 20% F, and the highest one's 91% H.", "The remaining notes are on the crystal's structure and ground state.", "Its volume ends 12% smaller than in the measured structure from which it began. The calculation leaves out thermal and zero-point expansion."]}, "run_times": {"this_property": ["r²SCAN+rVV10 finite-difference Γ-point phonons with their ground state (40 atoms, 24 k-points): 3.8 min on 16 vCPUs (AMD EPYC).", "r²SCAN DFPT permittivity and Born charges with their ground state (40 atoms, 24 k-points, further k-points of its own for the field's response): 13 s on 16 vCPUs (AMD EPYC).", "Together these used 63 vCPU-minutes."]}}